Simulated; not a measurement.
{"title": "Selective deposition: binding and first reactions of Hf(OiPr)₄ [tetraisopropoxohafnium] on bare Pt(111)", "notation": "A star marks what is bound to the surface. OiPr is isopropoxo.", "series": [{"series": "Selective deposition: Hf(OiPr)₄ [tetraisopropoxohafnium] on each surface", "what_changes": "the surface"}, {"series": "Selective deposition: each precursor on bare Pt(111)", "what_changes": "the precursor"}], "method": {"slab": "The slab was cut from the bulk crystal, with 4 atomic layers. The lowest 2 are held at the bulk's places. Its pattern was then repeated in a wider cell. For this record DFT relaxed all but the 50 held atoms of the slab's 100 (Pt₁₀₀), in a periodic cell of 13.88 by 13.88 Å at 120° (1.67 nm²) that is 30 Å high.", "dft": "Plane-wave PAW DFT, with a cutoff of 570 eV (around which the plane waves fade out), a 3×3 mesh of k-points shifted from Γ by 0.5 and 0.5 of a step, Gaussian smearing of 0.2 eV and a dipole correction. Each gas is one molecule in a box, at the same cutoff. Structures were converged on r²SCAN+rVV10's own forces, to 0.03 eV/Å unless a doubt says otherwise, by our optimiser, in which a learned potential only chooses the next point. Each energy is then a single point with a search for lower electronic states, magnetic ones included. The values in optB88-vdW, rev-vdW-DF2 and RPBE are such single points on r²SCAN+rVV10's structures, and not those methods' own minima or saddles. RPBE has no dispersion term, so can put a state that dispersion binds, as it does a large adsorbed molecule, far too high.", "search_for_poses": "Poses of the whole molecule were proposed by the learned potential PET-MAD-S 1.6.0 and another learned potential, from 240 starts and by brief heating. DFT relaxed 5 of the lowest. The bound state is the lowest that stayed whole, of those and of the reactions' own starts, and a lower one may exist.", "search_for_reactions": "The sorts of reaction were chosen by rule, from the molecule's groups and the face's sites. Each was searched with the potential PET-MAD (PET-MAD-S 1.6, learned from r²SCAN without spin), with D3(BJ) added, from many docked starts at a few sites of each kind and from the lowest poses, by climbing from half-made bonds and by driving them. DFT followed the likeliest paths of the likeliest sorts, going by their tops and by how firmly their products are held. A product is its own path's, and a lower one may lie at another site. A saddle has a negative curvature in DFT, and was followed down on both sides. No barrier was searched for between the gas, the bound state and a path's own start. A lower path, or another reaction altogether, may exist.", "warnings": "The optimiser's points go through the program's interface for dynamics, which can warn of a trajectory's energy whenever the search jumps to an unrelated structure. A real change of electronic state at a given structure shows against its single point, and is then listed as a doubt.", "states": "All of these are r²SCAN+rVV10's, unless a key names another method. An atom's number is its place in the cell, and a bonded neighbour is any atom within about 1.3 times the sum of the covalent radii, which at a saddle can be a mere contact. Energies count from the surface before the step, with any arriving gas far away. An imaginary wavenumber is from DFT's curvature along a direction that the optimiser's model gave, so its size is a lower limit. Atoms' moments are Hirshfeld's. Where a molecule has no bound empty level, its LUMO is a state of its box. A d band's centre is taken from 10 eV below the Fermi level to 5 eV above. The dipole is the whole cell's, and is positive where its positive end is on top. Lists of vibrations hold the other atoms still, and so can give a smaller imaginary one. Positions are those of the molecule and the atoms that hold it, with the vacuum along +z."}, "known_errors": ["This method's transition states missed our check against measurements: r²SCAN+rVV10 put 18 of 19, mostly of small molecules on silicon and metals, lower against the gas than experiments do, and was off by 0.38 eV on average (76% of their mean size, or 3.7 decades in a rate at 250 °C), and rev-vdW-DF2 by 0.30 eV (59%). A second check judged r²SCAN+rVV10's mean errors by pass marks that we fixed beforehand. Its measurements are mostly of small molecules, and its desorptions mostly of weakly bound ones, near 200 K. The 55 free-energy barriers to desorption from metals were 22% off, mostly too high, which passes, but is no better than guessing one value for all (rev-vdW-DF2 was 30% off, mostly too low, and misses). Without Au and Ag r²SCAN+rVV10's error is 32%, which would miss. The 31 on bare oxides and graphite were 18% off, which passes (rev-vdW-DF2 was 29% off, and misses). The 20 prefactors of desorption were 1.5 decades off, mostly too high, which only just passes, but is no better than guessing one value for all. The 16 free-energy barriers to a first reaction on metals were 26% off, mostly too low, which misses (rev-vdW-DF2 was 26% off, mostly too low, and misses). The 14 free-energy barriers to a layer's decomposition on metals were 51% off, mostly too high, which misses, and is no better than guessing one value for all (rev-vdW-DF2 was 50% off, and misses). The worst was four times too high, in a perfect layer that left its fragments no free site, and 3 more layers gave no value. The 10 chances that a precursor reacts at a collision were 4.2 decades off, too high in 8, which misses, and is no better than guessing one value for all (rev-vdW-DF2 was 4.0 decades off, too high in 8, and misses). About half of those references are our estimates from the dose that saturates a face, whereas the calculation is for its best site. The 12 chances that H₂ or CH₄ reacts at a collision with a metal were 1.6 decades off, too high in 12, which passes (rev-vdW-DF2 was 1.0 decades off, too high in 10, and passes). The 43 full layers' densities were 27% off, which misses. On metals the outcome was right for 42 of 43 molecules that react on heating, and 18 of 27 that leave whole, which misses. Another 5 of its slowest cases hadn't ended. No rate was checked for a precursor of Mo, Ru or Hf, on a native oxide, or for any precursor on a layer.", "In r²SCAN+rVV10, 39 bound states moved by 0.02 eV on average (1% of the binding), and by 0.2 eV at most. The tops of 34 fastest reactions moved by 0.11 eV (11% of the barrier): four were lower by 0.1 to 0.5 eV, and three were higher, the worst by 0.8 and 1.2 eV. Once a slower reaction's top fell by 0.5 eV, which made it the fastest. Both searches share their potentials and their rules for sites, so they can miss the same path.", "Outside the rates, energies are electronic ones, extrapolated to no smearing, with no zero-point, thermal or entropy terms and no spin–orbit coupling. They hold for this slab and coverage, and the slab's size wasn't varied for this case.", "The face is one ideal slab, without steps, defects or impurities other than any that its description names, and it carries one such molecule in each cell.", "These are calculated steps on ideal slabs, and no forecast of whether or where a film grows, even where the methods agree. A rule that we built on such steps called 22 of 50 published cases of selective deposition rightly (44%), where always saying “no selectivity” gets 25."], "doubts": ["Some of these results are doubtful; see the notes after them."], "binding": {"value": {"quantity": "adsorption energy, which is negative where it binds. With its sign turned it's the barrier to desorption, if none lies in the way of adsorption", "eV": {"r²SCAN+rVV10": -3.03, "optB88-vdW": -2.58, "rev-vdW-DF2": -2.28, "RPBE": 1.13}, "agreement": "The slab's 3 methods with dispersion agree on the sign, and span 0.75 eV, or 25% of r²SCAN+rVV10's value. RPBE, without dispersion, has the opposite sign to r²SCAN+rVV10."}, "relaxed_poses_above_the_lowest_in_r²SCAN+rVV10_eV": "0.00, 0.03, 0.09, 0.33, 0.35. These are the relaxations' own energies, before any search for a lower magnetic state.", "held_by": "3 bonds between its Hf and the face's Pt and 2 bonds between its O and the face's Pt", "shortest_distances_Å": {"its Hf to the face's Pt": 2.83, "its O to the face's Pt": 2.09}, "its_most_stretched_bond": "Hf–O, by 11%", "states": {"the surface alone": {"bonded_neighbours_Å": {"Pt77": "9 Pt at 2.78 to 2.79", "Pt94": "9 Pt at 2.78 to 2.79"}, "bader_charges_e": {"Pt77": -0.05, "Pt94": -0.05}, "moments_muB": {"cell": 14.01, "Pt77": 0.11, "Pt94": 0.11}, "work_function_eV": 5.81, "d_band_centres_from_the_fermi_level_eV": {"Pt77": -2.42, "Pt94": -2.42}, "cell's_moment_by_method_muB": {"r²SCAN+rVV10": 14.0, "rev-vdW-DF2": 0.0, "optB88-vdW": 0.0, "RPBE": 0.0}, "dipole_e_Å": 0.0}, "the free molecule": {"bonded_neighbours_Å": {"Hf101": "O127 1.92, O116 1.92, O138 1.92, O105 1.92"}, "bader_charges_e": {"Hf101": 2.64}, "homo_lumo_gap_eV": {"r²SCAN+rVV10": 5.94}}, "the bound molecule": {"bonded_neighbours_Å": {"Pt77": "9 Pt at 2.75 to 2.84, Hf101 2.87", "Pt94": "9 Pt at 2.75 to 2.84, Hf101 2.83", "Hf101": "O116 1.92, O127 1.92, O105 2.12, O138 2.14, Pt94 2.83, Pt77 2.87, Pt76 3.31"}, "bader_charges_e": {"Pt77": -0.26, "Pt94": -0.27, "Hf101": 2.55, "sum over the atoms from the gas": 0.29}, "work_function_eV": 4.9, "dipole_e_Å": 0.84}}, "vibrations": {"method": "r²SCAN+rVV10, harmonic, with imaginary wavenumbers written as negative", "moving_atoms": "C12H28HfO4", "zero_point_energy_less_the_reactants_eV": -0.04, "wavenumbers_per_cm": [3131, 3115, 3110, 3107, 3106, 3105, 3098, 3097, 3095, 3088, 3087, 3059, 3059, 3058, 3055, 3050, 3021, 3020, 3019, 2981, 2972, 2963, 2922, 2882, 2879, 2873, 2865, 2851, 1494, 1493, 1482, 1478, 1477, 1476, 1468, 1467, 1462, 1458, 1456, 1451, 1449, 1444, 1440, 1427, 1395, 1392, 1391, 1377, 1374, 1371, 1370, 1361, 1357, 1353, 1349, 1347, 1345, 1344, 1331, 1316, 1178, 1175, 1175, 1172, 1150, 1142, 1142, 1135, 1131, 1126, 1108, 1103, 1011, 988, 937, 935, 932, 931, 926, 922, 917, 915, 905, 905, 861, 857, 832, 819, 597, 583, 578, 551, 461, 449, 445, 427, 423, 419, 407, 402, 381, 333, 302, 296, 278, 275, 269, 268, 250, 236, 234, 227, 220, 203, 186, 163, 155, 143, 141, 133, 117, 93, 91, 88, 85, 82, 70, 69, 63, 51, 45, 35, 32, 28, 11]}, "positions_Å": "Pt76 6.95 18.43 12.89; Pt77 8.37 16.02 12.81; Pt94 5.52 16.02 12.79; Pt97 6.95 13.60 12.91; Hf101 6.90 16.13 15.27; C102 5.85 19.06 17.02; C103 6.63 19.41 15.77; C104 7.97 20.04 16.08; O105 6.81 18.22 14.97; H106 5.69 19.96 17.61; H107 6.41 18.34 17.63; H108 4.89 18.62 16.76; H109 6.03 20.11 15.16; H110 8.57 19.38 16.69; H111 7.83 20.99 16.60; H112 8.53 20.25 15.15; C113 3.88 14.63 17.77; C114 4.06 15.38 16.46; C115 3.03 16.48 16.29; O116 5.37 15.93 16.42; H117 4.64 13.86 17.89; H118 2.89 14.16 17.81; H119 3.96 15.33 18.61; H120 3.96 14.68 15.62; H121 3.23 17.05 15.37; H122 3.05 17.17 17.14; H123 2.03 16.05 16.20; C124 10.55 17.25 16.32; C125 9.84 15.92 16.45; C126 10.22 15.19 17.72; O127 8.44 16.11 16.42; H128 10.35 17.88 17.19; H129 10.21 17.78 15.42; H130 11.63 17.11 16.23; H131 10.11 15.30 15.58; H132 9.97 15.81 18.59; H133 9.69 14.25 17.81; H134 11.30 14.99 17.74; C135 8.39 12.32 15.96; C136 7.06 13.03 16.00; C137 5.89 12.07 15.98; O138 6.95 14.01 14.95; H139 8.54 11.73 16.87; H140 9.22 13.02 15.85; H141 8.43 11.62 15.10; H142 7.00 13.63 16.92; H143 5.89 11.44 16.87; H144 5.96 11.40 15.10; H145 4.93 12.59 15.92"}, "notes_on_the_binding": ["In optB88-vdW the atoms' moments differ much from r²SCAN+rVV10's in the surface alone.", "In rev-vdW-DF2 the atoms' moments differ much from r²SCAN+rVV10's in the surface alone.", "In RPBE the atoms' moments differ much from r²SCAN+rVV10's in the surface alone."], "reactions": [{"sort": "scission of one of its C–H bonds", "equation": "Hf(OiPr)₄ → C₁₂H₂₇HfO₄* + H*, by C–H scission", "reacting_bonds": {"where_the_path's_search_began": "at a C bonded to two C, one H and one O, over one Pt atom", "bonds_to_break": ["C125–H131"], "pairs_that_the_search_drew_together": ["H131–Pt88", "C125–Pt88"]}, "outcome": "One saddle was found on the path. The product has a lower form, which a learned potential found and DFT relaxed, and the way to it wasn't calculated. The reaction energy is that form's.", "doubts": ["Some of these results are doubtful; see the notes after them."], "values": [{"quantity": "barrier, from the bound molecule to the highest saddle", "eV": {"r²SCAN+rVV10": 0.44, "optB88-vdW": 0.41, "rev-vdW-DF2": 0.37, "RPBE": 0.13}, "agreement": "The slab's 3 methods with dispersion span 0.07 eV, or 16% of r²SCAN+rVV10's value."}, {"quantity": "energy of the highest saddle, from the reactants apart", "eV": {"r²SCAN+rVV10": -2.6, "optB88-vdW": -2.18, "rev-vdW-DF2": -1.91, "RPBE": 1.26}, "agreement": "The slab's 3 methods with dispersion agree on the sign, and span 0.69 eV, or 27% of r²SCAN+rVV10's value. RPBE, without dispersion, has the opposite sign to r²SCAN+rVV10."}, {"quantity": "reaction energy with all the products on the surface, from the reactants apart", "eV": {"r²SCAN+rVV10": -3.17, "optB88-vdW": -2.67, "rev-vdW-DF2": -2.42, "RPBE": 0.73}, "agreement": "The slab's 3 methods with dispersion agree on the sign, and span 0.75 eV, or 24% of r²SCAN+rVV10's value. RPBE, without dispersion, has the opposite sign to r²SCAN+rVV10."}], "notes": ["In optB88-vdW the atoms' moments differ much from r²SCAN+rVV10's in the surface before the step and the path's start.", "In rev-vdW-DF2 the atoms' moments differ much from r²SCAN+rVV10's in the surface before the step and the path's start.", "In RPBE the atoms' moments differ much from r²SCAN+rVV10's in the surface before the step and the path's start."], "states": [{"state": "the path's start", "is": "a minimum", "energy_eV": -2.64, "lengths_Å": {"C125–H131": 1.23, "H131–Pt88": 1.76, "C125–Pt88": 2.97}, "bonded_neighbours_Å": {"Pt88": "H131 1.76, 9 Pt at 2.77 to 2.79", "C125": "H131 1.23, O127 1.34, C126 1.51, C124 1.52", "H131": "C125 1.23, Pt88 1.76"}, "bader_charges_e": {"Pt88": -0.03, "C125": 0.71, "H131": -0.03, "sum over the atoms from the gas": 0.4}, "moments_muB": {"cell": 10.8, "Pt88": 0.07, "C125": 0.01, "H131": 0.0}, "work_function_eV": 4.9, "dipole_e_Å": 0.84, "other_bonds_since_the_reactants": "Pt80–Hf101, Pt81–Hf101, Pt81–O105 and Pt84–Hf101 formed"}, {"state": "the saddle", "is": "a saddle", "energy_eV": -2.6, "lengths_Å": {"C125–H131": 1.41, "H131–Pt88": 1.64, "C125–Pt88": 3.02}, "imaginary_wavenumber_per_cm": 247, "bonded_neighbours_Å": {"Pt88": "H131 1.64, 9 Pt at 2.77 to 2.81", "C125": "O127 1.29, C126 1.51, C124 1.51", "H131": "Pt88 1.64"}, "bader_charges_e": {"Pt88": -0.02, "C125": 0.81, "H131": -0.03, "sum over the atoms from the gas": 0.55}, "work_function_eV": 4.75, "dipole_e_Å": 0.99, "other_bonds_since_the_reactants": "Pt80–Hf101, Pt81–Hf101, Pt81–O105 and Pt84–Hf101 formed"}, {"state": "the path's end", "is": "a minimum", "energy_eV": -3.06, "lengths_Å": {"C125–H131": 3.0, "H131–Pt88": 1.54, "C125–Pt88": 3.98}, "bonded_neighbours_Å": {"Pt88": "H131 1.54, 9 Pt at 2.77 to 2.87", "C125": "O127 1.23, C126 1.48, C124 1.49", "H131": "Pt88 1.54"}, "bader_charges_e": {"Pt88": -0.03, "C125": 0.97, "H131": 0.0, "sum over the atoms from the gas": 0.77}, "work_function_eV": 4.42, "dipole_e_Å": 1.29, "other_bonds_since_the_reactants": "Pt80–Hf101, Pt81–Hf101, Pt81–O105 and Pt84–Hf101 formed"}, {"state": "the settled product", "bonded_neighbours_Å": {"Pt88": "H131 1.89, 9 Pt at 2.73 to 2.86", "C125": "O127 1.23, C126 1.48, C124 1.49", "H131": "Pt84 1.81, Pt89 1.86, Pt88 1.89"}, "bader_charges_e": {"Pt88": -0.05, "C125": 0.97, "H131": -0.07}, "work_function_eV": 4.49, "dipole_e_Å": 1.22}], "vibrations_at_its_top": {"method": "r²SCAN+rVV10, harmonic, with imaginary wavenumbers written as negative", "moving_atoms": "C12H28HfO4", "zero_point_energy_less_the_reactants_eV": -0.21, "wavenumbers_per_cm": [3121, 3119, 3113, 3105, 3105, 3104, 3098, 3097, 3097, 3091, 3087, 3087, 3079, 3061, 3060, 3054, 3020, 3017, 3015, 3004, 2997, 2987, 2967, 2953, 2916, 2780, 2726, 1769, 1494, 1489, 1486, 1482, 1476, 1474, 1473, 1470, 1464, 1463, 1460, 1458, 1454, 1447, 1440, 1439, 1394, 1389, 1388, 1377, 1375, 1371, 1368, 1365, 1353, 1346, 1345, 1338, 1337, 1336, 1315, 1220, 1180, 1175, 1174, 1152, 1149, 1147, 1143, 1133, 1108, 1080, 1026, 999, 970, 954, 936, 934, 931, 923, 915, 913, 912, 906, 863, 849, 835, 830, 706, 684, 584, 569, 558, 478, 459, 450, 450, 444, 417, 399, 398, 370, 312, 287, 277, 270, 268, 262, 254, 245, 239, 236, 229, 222, 212, 178, 167, 156, 151, 134, 133, 128, 96, 79, 75, 73, 67, 63, 59, 54, 49, 41, 34, 31, 30, 17, -273]}, "positions_Å": {"the saddle": "Pt80 4.15 4.01 12.80; Pt81 5.55 6.45 12.85; Pt84 6.96 4.03 12.89; Pt88 8.34 1.60 12.83; Hf101 6.11 4.44 15.44; C102 4.09 7.06 16.78; C103 4.99 7.52 15.65; C104 6.17 8.36 16.10; O105 5.44 6.37 14.92; H106 3.68 7.93 17.30; H107 4.65 6.46 17.50; H108 3.26 6.47 16.38; H109 4.38 8.12 14.94; H110 6.78 7.80 16.82; H111 5.82 9.29 16.55; H112 6.80 8.62 15.24; C113 9.28 5.84 16.61; C114 8.25 5.27 17.58; C115 8.19 6.06 18.88; O116 6.97 5.26 16.97; H117 9.31 5.26 15.68; H118 10.29 5.83 17.04; H119 9.03 6.87 16.35; H120 8.53 4.23 17.81; H121 7.42 5.64 19.53; H122 7.96 7.10 18.68; H123 9.15 6.01 19.40; C124 9.49 1.94 16.26; C125 8.05 1.76 15.83; C126 7.41 0.43 16.14; O127 7.29 2.79 15.88; H128 9.51 1.99 17.35; H129 9.89 2.87 15.85; H130 10.10 1.10 15.93; H131 8.32 1.55 14.46; H132 7.24 0.38 17.22; H133 6.45 0.34 15.62; H134 8.05 -0.40 15.84; C135 2.05 3.58 16.30; C136 3.35 2.80 16.14; C137 3.66 1.92 17.34; O138 4.42 3.71 15.93; H139 1.89 4.21 15.42; H140 2.09 4.21 17.19; H141 1.21 2.89 16.38; H142 3.27 2.17 15.24; H143 4.60 1.40 17.18; H144 2.87 1.18 17.48; H145 3.74 2.53 18.24", "the settled product": "Pt80 4.15 4.00 12.84; Pt81 5.56 6.45 12.89; Pt84 6.93 4.01 12.91; Pt88 8.35 1.56 12.82; Pt89 9.78 4.03 12.84; Hf101 5.67 4.39 15.33; C102 4.21 7.21 16.93; C103 5.02 7.60 15.72; C104 6.24 8.44 16.06; O105 5.42 6.41 15.01; H106 3.88 8.11 17.46; H107 4.80 6.60 17.62; H108 3.33 6.63 16.64; H109 4.37 8.17 15.03; H110 6.88 7.92 16.77; H111 5.93 9.39 16.48; H112 6.82 8.65 15.15; C113 9.21 5.68 16.46; C114 8.25 4.90 17.34; C115 7.87 5.63 18.61; O116 7.08 4.57 16.61; H117 9.48 5.10 15.57; H118 10.12 5.93 17.00; H119 8.74 6.61 16.11; H120 8.73 3.95 17.62; H121 8.75 5.82 19.22; H122 7.15 5.05 19.19; H123 7.41 6.60 18.37; C124 8.00 1.40 16.33; C125 6.56 1.22 16.02; C126 5.97 -0.14 16.17; O127 5.85 2.15 15.61; H128 8.17 1.21 17.39; H129 8.35 2.39 16.06; H130 8.58 0.64 15.78; H131 8.34 3.23 13.71; H132 6.36 -0.75 15.33; H133 6.30 -0.61 17.09; H134 4.88 -0.11 16.09; C135 1.62 3.93 16.25; C136 2.92 3.15 16.35; C137 3.04 2.38 17.65; O138 4.02 4.05 16.24; H139 1.60 4.51 15.32; H140 1.52 4.62 17.09; H141 0.77 3.25 16.24; H142 2.98 2.45 15.51; H143 3.98 1.85 17.70; H144 2.22 1.66 17.74; H145 2.99 3.07 18.50"}, "notes_on_the_results": {"doubts": ["The program warned of the electronic state or energy of the saddle (unconfirmed nonmagnetic state).", "The program warned of the electronic state or energy of the path's end (unconfirmed nonmagnetic state).", "The program warned of the electronic state or energy of the settled product (unconfirmed nonmagnetic state)."]}}, {"sort": "scission of its Hf–OiPr bond", "equation": "Hf(OiPr)₄ → Hf(OiPr)₃* + OiPr*", "reacting_bonds": {"where_the_path's_search_began": "over one Pt atom", "bonds_to_break": ["Hf101–O105"], "pairs_that_the_search_drew_together": ["Hf101–Pt76", "O105–Pt76"]}, "outcome": "One saddle was found on the path.", "doubts": ["Some of these results are doubtful; see the notes after them."], "values": [{"quantity": "barrier, from the bound molecule to the highest saddle", "eV": {"r²SCAN+rVV10": 0.84, "optB88-vdW": 0.76, "rev-vdW-DF2": 0.74, "RPBE": 0.62}, "agreement": "The slab's 3 methods with dispersion span 0.10 eV, or 12% of r²SCAN+rVV10's value."}, {"quantity": "energy of the highest saddle, from the reactants apart", "eV": {"r²SCAN+rVV10": -2.19, "optB88-vdW": -1.82, "rev-vdW-DF2": -1.54, "RPBE": 1.75}, "agreement": "The slab's 3 methods with dispersion agree on the sign, and span 0.65 eV, or 30% of r²SCAN+rVV10's value. RPBE, without dispersion, has the opposite sign to r²SCAN+rVV10."}, {"quantity": "reaction energy with all the products on the surface, from the reactants apart", "eV": {"r²SCAN+rVV10": -2.25, "optB88-vdW": -1.85, "rev-vdW-DF2": -1.6, "RPBE": 1.72}, "agreement": "The slab's 3 methods with dispersion agree on the sign, and span 0.65 eV, or 29% of r²SCAN+rVV10's value. RPBE, without dispersion, has the opposite sign to r²SCAN+rVV10."}], "notes": ["In optB88-vdW the atoms' moments differ much from r²SCAN+rVV10's in the surface before the step and the saddle.", "In rev-vdW-DF2 the atoms' moments differ much from r²SCAN+rVV10's in the surface before the step and the saddle.", "In RPBE the atoms' moments differ much from r²SCAN+rVV10's in the surface before the step and the saddle."], "states": [{"state": "the saddle", "is": "a saddle", "energy_eV": -2.19, "lengths_Å": {"Hf101–O105": 3.16, "Hf101–Pt76": 3.85, "O105–Pt76": 2.01}, "imaginary_wavenumber_per_cm": 26, "bonded_neighbours_Å": {"Pt76": "O105 2.01, 9 Pt at 2.78 to 2.84", "Hf101": "O116 1.91, O127 1.93, O138 1.95, Pt77 2.73, Pt94 3.04, Pt97 3.09", "O105": "C103 1.39, Pt76 2.01"}, "bader_charges_e": {"Pt76": 0.26, "Hf101": 2.5, "O105": -1.01, "sum over the atoms from the gas": 0.4}, "moments_muB": {"cell": 9.84, "Pt76": 0.04, "Hf101": 0.0, "O105": 0.0}, "work_function_eV": 4.87, "dipole_e_Å": 0.87, "other_bonds_since_the_reactants": "Pt77–Hf101, Pt86–H109, Pt94–Hf101 and Pt97–Hf101 formed"}, {"state": "the path's end", "is": "a minimum", "energy_eV": -2.25, "lengths_Å": {"Hf101–O105": 4.17, "Hf101–Pt76": 4.44, "O105–Pt76": 2.01}, "bonded_neighbours_Å": {"Pt76": "O105 2.01, 9 Pt at 2.79 to 2.85", "Hf101": "O116 1.91, O127 1.94, O138 1.94, Pt97 2.75, Pt77 2.84, Pt94 3.41, Pt79 3.45", "O105": "C103 1.36, Pt76 2.01"}, "bader_charges_e": {"Pt76": 0.26, "Hf101": 2.49, "O105": -1.0, "sum over the atoms from the gas": 0.5}, "work_function_eV": 4.83, "dipole_e_Å": 0.91, "other_bonds_since_the_reactants": "Pt77–Hf101, Pt79–Hf101, Pt86–H109, Pt94–Hf101, Pt97–Hf101 and Pt99–H131 formed"}], "notes_on_the_results": {"doubts": ["At the saddle none of the step's own bonds is clearly forming or breaking: each is either well beyond a bond's length or little changed by the unstable mode, in which H128 moves most. So it's either a very loose saddle or that of another motion on the way, such as a group's turning. Values that rest on it are this path's, and a better path may lie lower.", "The program warned of the electronic state or energy of the path's start (unconfirmed nonmagnetic state).", "The program warned of the electronic state or energy of the path's end (unconfirmed nonmagnetic state)."]}}], "rates": {"about": "Rates are by transition-state theory, from each named method's energies on r²SCAN+rVV10's structures, with a value for each temperature. The spread is the range of the methods' logarithms. rev-vdW-DF2 and optB88-vdW are close kin, so their agreement shows little. Gases are ideal, with their translation, rigid rotation, symmetry number and spin. Calculated vibrations are r²SCAN+rVV10's harmonic ones, of the whole molecule and of the surface's light atoms that it engages. A small imaginary one counts as real, and any under 50 cm⁻¹ is raised to that. Estimated vibrations come from a rule of ours, which turns a gas's rigid motions into soft vibrations and is fitted to calculated ones, so their prefactors are only typical ones. On 919 calculated states, most of them outside that fit, it misses the free energy's thermal part by 12% on average (about 13-fold in a rate at 280 °C), and by far more with bulky ligands, so it's shifted to match a like calculated state where there is one. Every site is taken to cover 0.2 nm², to match the calculated one, to ignore its neighbours and to trap each molecule that strikes it while it's empty. Desorption follows from that by detailed balance. “At once” marks a constant over kT/h, about 10¹³ s⁻¹, where this theory fails and no spread is given. A reaction's rate is how fast an unreacted site is converted for good, if that were its only reaction. A product can fall back until its by-product leaves, or until a further step uses it up, which is assumed to take a second. Only the time that a site spends unreacted is counted, so a rate can exceed that step's. An H atom that splits off an arriving molecule on a metal is assumed not to return. The rate includes the wait for a molecule, so it can't exceed the collisions, and methods that all reach that limit may still differ on the barrier. Tunnelling, other conformers and a weakly bound molecule's free gliding are left out, so the spread isn't the whole error. These are single steps on an ideal face, and not rates of growth.", "celsius": [150, 250, 350, 450], "gas_pressure_Pa": 10, "log10_collisions_with_a_site_per_second": [4.1, 4.1, 4.0, 4.0], "the_whole_molecule": {"vibrations": "calculated", "entropy_of_adsorption_J_per_mol_K_at_250_C_and_1_bar": -265, "desorption": {"log10_rate_constant_per_second": {"r²SCAN+rVV10": [-14.4, -7.5, -2.8, 0.5], "rev-vdW-DF2": [-5.5, -0.3, 3.2, 5.8], "optB88-vdW": [-9.1, -3.2, 0.8, 3.7], "spread": [8.9, 7.2, 6.0, 5.3]}}, "log10_share_of_sites_taken_if_it_did_not_react": {"r²SCAN+rVV10": [0.0, 0.0, 0.0, 0.0], "rev-vdW-DF2": [0.0, 0.0, -0.1, -1.8], "optB88-vdW": [0.0, 0.0, 0.0, -0.2], "spread": [0.0, 0.0, 0.1, 1.8]}}, "reactions": [{"equation": "Hf(OiPr)₄ → C₁₂H₂₇HfO₄* + H*, by C–H scission", "vibrations": "calculated", "over_its_transition_state_from_the_bound_molecule": {"log10_rate_constant_per_second": {"r²SCAN+rVV10": [10.1, 10.9, 11.4, 11.7], "rev-vdW-DF2": [10.9, 11.5, 11.9, 12.2], "optB88-vdW": [10.5, 11.2, 11.6, 11.9], "spread": [0.8, 0.6, 0.5, 0.5]}}, "log10_reverse_rate_constant_per_second": {"r²SCAN+rVV10": [4.8, 6.2, 7.1, 7.7], "rev-vdW-DF2": [5.6, 6.8, 7.6, 8.2], "optB88-vdW": [5.8, 7.0, 7.8, 8.3], "spread": [1.0, 0.8, 0.7, 0.6]}, "log10_chance_that_a_colliding_molecule_reacts_before_it_leaves": {"r²SCAN+rVV10": [0.0, 0.0, 0.0, 0.0], "rev-vdW-DF2": [0.0, 0.0, 0.0, 0.0], "optB88-vdW": [0.0, 0.0, 0.0, 0.0], "spread": [0.0, 0.0, 0.0, 0.0]}, "log10_rate_per_site_per_second_if_it_were_the_only_reaction": {"r²SCAN+rVV10": [4.1, 4.1, 4.0, 4.0], "rev-vdW-DF2": [4.1, 4.1, 4.0, 4.0], "optB88-vdW": [4.1, 4.1, 4.0, 4.0], "spread": [0.0, 0.0, 0.0, 0.0]}}, {"equation": "Hf(OiPr)₄ → Hf(OiPr)₃* + OiPr*", "note": "By r²SCAN+rVV10 at 150 °C its product mostly falls back, so its rate rests on the assumed further step, and would be higher if that is quicker, as when its parts move apart on the metal or one of them desorbs.", "vibrations": "calculated and estimated", "over_its_transition_state_from_the_bound_molecule": {"log10_rate_constant_per_second": {"r²SCAN+rVV10": [4.7, 6.5, 7.7, 8.6], "rev-vdW-DF2": [5.9, 7.4, 8.5, 9.2], "optB88-vdW": [5.6, 7.2, 8.3, 9.1], "spread": [1.2, 0.9, 0.8, 0.6]}}, "log10_rate_per_site_per_second_if_it_were_the_only_reaction": {"r²SCAN+rVV10": [-5.6, -4.1, -3.1, -2.4], "rev-vdW-DF2": [-4.4, -3.2, -2.4, -3.4], "optB88-vdW": [-5.1, -3.7, -2.8, -2.2], "spread": [1.2, 0.9, 0.7, 1.2]}}]}, "notes_on_the_results": {"doubts": ["The program warned of the electronic state or energy of the bound molecule (unconfirmed nonmagnetic state)."]}, "run_times": ["placing of the adsorbate's starts, by geometry alone: 12 s on 4 vCPUs (Intel Xeon).", "relaxations with a learned potential, and not DFT, 2 runs (145 atoms): 1 to 52 s each on one shared H100.", "anneals by molecular dynamics, and relaxations with a learned potential, and not DFT, 3 runs (145 atoms): 48 to 90 s each on one shared H100.", "search for poses with the learned potential PET-MAD-S 1.6.0 and D3 (145 atoms): 1,833 s on 16 vCPUs (AMD EPYC).", "r²SCAN+rVV10 relaxation, with the learned potential PET-MAD choosing the steps, 8 runs (100 to 145 atoms): 168 to 1,909 s each on 32 vCPUs (AMD EPYC, Intel Xeon).", "r²SCAN+rVV10 single point, with a search for lower electronic states, 10 runs (100 to 145 atoms): 2,537 to 10,797 s each on 32 vCPUs (AMD EPYC, Intel Xeon).", "r²SCAN+rVV10 relaxation of a molecule in the DFT code, with the learned potential PET-MAD choosing the steps (45 atoms): 203 s on 16 vCPUs (AMD EPYC).", "r²SCAN+rVV10 single point of a molecule in the DFT code, with a search for lower electronic states (45 atoms): 139 s on 16 vCPUs (Intel Xeon).", "search for the step's paths with the learned potential PET-MAD and D3(BJ), 2 runs (145 atoms): 4,129 to 4,495 s each on 32 vCPUs (Intel Xeon).", "r²SCAN+rVV10 search for saddles and their ends in the DFT code, with the learned potential PET-MAD choosing the steps, 2 runs (145 atoms): 32,108 to 45,801 s each on 32 vCPUs (Intel Xeon).", "rev-vdW-DF2 single point, with a search for lower electronic states, 2 runs (145 atoms): 720 to 1,986 s each on 32 vCPUs (AMD EPYC, Intel Xeon).", "optB88-vdW single point, with a search for lower electronic states, 2 runs (145 atoms): 1,067 to 1,197 s each on 32 vCPUs (AMD EPYC, Intel Xeon).", "RPBE single point, with a search for lower electronic states, 2 runs (145 atoms): 1,251 to 3,283 s each on 32 vCPUs (Intel Xeon).", "rev-vdW-DF2 single point of a molecule in the DFT code, with a search for lower electronic states (45 atoms): 199 s on 16 vCPUs (Intel Xeon).", "optB88-vdW single point of a molecule in the DFT code, with a search for lower electronic states (45 atoms): 94 s on 16 vCPUs (Intel Xeon).", "RPBE single point of a molecule in the DFT code, with a search for lower electronic states (45 atoms): 95 s on 16 vCPUs (Intel Xeon).", "rev-vdW-DF2 single point, with a search for lower electronic states (100 atoms): 791 s on 60 vCPUs (Intel Xeon).", "optB88-vdW single point, with a search for lower electronic states (100 atoms): 512 s on 60 vCPUs (Intel Xeon).", "RPBE single point, with a search for lower electronic states (100 atoms): 913 s on 60 vCPUs (Intel Xeon).", "rev-vdW-DF2 single points on 3 structures in the DFT code, with a search for lower electronic states, 2 runs (145 atoms): 1,574 to 4,150 s each on 60 vCPUs (AMD EPYC, Intel Xeon).", "optB88-vdW single points on 3 structures in the DFT code, with a search for lower electronic states, 2 runs (145 atoms): 1,443 to 2,915 s each on 60 vCPUs (AMD EPYC, Intel Xeon).", "RPBE single points on 3 structures in the DFT code, with a search for lower electronic states, 2 runs (145 atoms): 1,814 to 7,048 s each on 60 vCPUs (Intel Xeon).", "r²SCAN+rVV10 force constants by finite differences in the DFT code, 27 runs (145 atoms): 2,102 to 7,205 s each on 32 vCPUs (AMD EPYC, Intel Xeon).", "r²SCAN+rVV10 force constants by finite differences in the DFT code, 2 runs (45 atoms): 2,565 to 3,488 s each on 16 vCPUs (AMD EPYC, Intel Xeon)."]}